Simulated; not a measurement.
{"formula": "C16H15N3O6", "space_group": "P1", "property": "orbital make-up of the electronic states", "method": {"name": "r²SCAN+rVV10, with Löwdin's projections of the states", "program": "our DFT code", "known_error": "In our tests on 61 crystals, our DFT code and VASP agreed within 0.05 eV on a centre and 1 point on a share nine times in ten, but another choice of orbitals often changes a share by 10 to 60% of itself, and typically moves a centre by 0.1 eV, or by 0.3 for an early metal's d and 0.7 for a metal's p."}, "notes": ["Our DFT code projects the states on free atoms' orbitals, made orthogonal by Löwdin's method, and our own script averages over energy, so counts and shares are approximate.", "A shell's centre is the mean energy of the middle 80% of its filled states, over all its element's atoms, and its marks are the means around their 10% and 90% points. Its count includes its share of the bonds, so a formally empty shell has one too.", "Energies are from the valence-band top, and states are counted down to −12 eV. A shell may have gaps between its marks, so its centre is a mean and needn't be a level. Weight in a distant band can pull a mark far out, and the centre too.", "The shares of the highest filled and the lowest empty state are means over any states that are degenerate with them. Those within 0.3 eV can differ, since a flatter band nearby can outweigh that state.", "The rest of the states lies in shells that aren't named, such as most elements' outer s, or in no orbital, as between the atoms."], "caution": "Some of these results are doubtful; see the notes after them.", "structure": {"cell": {"a": 4.638, "b": 7.862, "c": 9.889, "alpha": 81.68, "beta": 82.4, "gamma": 75.78}, "sites": [["C", "1a", 0, 0, 0], ["C", "1a", -0.0025, 0.7319, 0.1658], ["C", "1a", 0.0846, 0.8967, 0.1216], ["C", "1a", 0.4848, 0.851, 0.7382], ["C", "1a", 0.501, 0.1203, 0.5812], ["C", "1a", 0.5193, 0.5665, 0.8857], ["C", "1a", 0.5882, 0.7309, 0.8597], ["C", "1a", 0.6154, 0.4529, 0.0009], ["C", "1a", 0.7336, 0.0621, 0.4626], ["C", "1a", 0.7575, 0.0616, 0.7896], ["C", "1a", 0.7513, 0.7839, 0.9501], ["C", "1a", 0.7712, 0.5038, 0.0922], ["C", "1a", 0.8331, 0.9484, 0.9164], ["C", "1a", 0.8372, 0.6719, 0.0715], ["C", "1a", 0.9575, 0.5027, 0.3735], ["C", "1a", 0.9778, 0.5291, 0.5209], ["H", "1a", 0.0686, 0.1232, 0.9715], ["H", "1a", 0.0998, 0.3749, 0.3498], ["H", "1a", 0.1975, 0.6978, 0.3349], ["H", "1a", 0.2666, 0.6382, 0.5878], ["H", "1a", 0.2814, 0.1094, 0.5622], ["H", "1a", 0.3956, 0.5267, 0.815], ["H", "1a", 0.4924, 0.2559, 0.5958], ["H", "1a", 0.5396, 0.141, 0.2923], ["H", "1a", 0.5669, 0.3232, 0.0202], ["H", "1a", 0.7362, 0.9266, 0.4472], ["H", "1a", 0.7272, 0.505, 0.3603], ["H", "1a", 0.8137, 0.649, 0.5464], ["H", "1a", 0.8442, 0.4087, 0.1782], ["H", "1a", 0.955, 0.0632, 0.4879], ["H", "1a", 0.923, 0.4169, 0.5896], ["O", "1a", 0.2729, 0.5446, 0.5322], ["O", "1a", 0.305, 0.1147, 0.1588], ["O", "1a", 0.3197, 0.817, 0.663], ["O", "1a", 0.3559, 0.8801, 0.3055], ["O", "1a", 0.6788, 0.1783, 0.3406], ["O", "1a", 0.8417, 0.1984, 0.7537], ["N", "1a", 0.0628, 0.6454, 0.287], ["N", "1a", 0.2541, 0.9666, 0.199], ["N", "1a", 0.5782, 0.0075, 0.7089]], "relaxed_in": "r²SCAN+rVV10", "starting_structure": "a measured one from the Crystallography Open Database"}, "values": {"filled_shells": {"C 2p": {"electrons_per_atom": 2.6, "centre_eV": -5.33, "lower_mark_eV": -9.5, "upper_mark_eV": -1.6}, "H 1s": {"electrons_per_atom": 0.6, "centre_eV": -5.73, "lower_mark_eV": -10.1, "upper_mark_eV": -2.2}, "O 2p": {"electrons_per_atom": 4.6, "centre_eV": -3.61, "lower_mark_eV": -8.2, "upper_mark_eV": -0.9}, "N 2p": {"electrons_per_atom": 2.9, "centre_eV": -6.23, "lower_mark_eV": -10.2, "upper_mark_eV": -1.2}}, "shares_within_0.3_eV_of_the_valence_band_top_percent": {"C 2p": 56, "O 2p": 21, "N 2p": 20, "H 1s": 2, "the rest": 1}, "shares_within_0.3_eV_of_the_conduction_band_bottom_percent": {"O 2p": 36, "C 2p": 31, "N 2p": 29, "H 1s": 1, "the rest": 3}, "shares_of_the_highest_filled_state_percent": {"C 2p": 53, "N 2p": 22, "O 2p": 22, "H 1s": 3, "the rest": 1}, "shares_of_the_lowest_empty_state_percent": {"O 2p": 35, "C 2p": 32, "N 2p": 30, "H 1s": 1, "the rest": 3}}, "ground_state": {"method": "r²SCAN+rVV10", "program": "our DFT code", "energy_above_hull_meV_per_atom": 278, "magnetic_order": "none"}, "notes_on_the_results": {"notes": ["What a shell has below the lowest energy that is counted, as in the 2s bands of N, O and F, is left out, so its count can be short. That limit may run through a band here, so the marks and centres of H 1s and N 2p may depend on it.", "The remaining notes are on the crystal's structure and ground state.", "In our tests on crystals of molecules, so narrow a gap in r²SCAN+rVV10 was typically 25 to 40% narrower than HSE06's, which may itself be too narrow."]}, "run_times": {"this_property": ["Our DFT code, r²SCAN+rVV10 single point with density of states (40 atoms, 72 k-points, 624-point k-mesh for the density of states): 2.0 min on 16 vCPUs (AMD EPYC)."]}}